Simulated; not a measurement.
{"series": "surface segregation, as the dopant changes (crystal: Ge; face: (001)-2×1; cover: Cl; in a cell of four dimers)", "what_changes": "the dopant", "about": "These values are gathered from the members' own records, and the series may have further members that aren't given here. A pair of members is compared in the methods that have both. The methods disagree on it if two put it in opposite orders, each by more than any stated margin, and it's otherwise too close to tell if one is within that margin. Signs are counted likewise. A percentage is null where the mean size is within the margin. Agreement between methods doesn't show that they're right.", "quantities": [{"quantity": "the segregation energy from a deep layer to the lowest site in the outermost layer of the atoms that it replaces, with any cover left in place, in eV", "methods_and_checks": ["Plane-wave PAW DFT on slabs in the DFT code, with no zero-point terms. The structures were relaxed with r²SCAN+rVV10, and any other method is a single point on those. This sort of step missed our check against measurements. Against 6 measured segregation enthalpies on Si(001) and Ge(001), r²SCAN+rVV10 was off by 0.29 eV on average (53% of their mean size), and too low in 4. On the same structures the error was 0.30 eV (53%) in HSE06-D3(BJ), 0.26 eV (47%) in rev-vdW-DF2, 0.28 eV (51%) in RPBE. Of 9 differences over 0.3 eV between those cases, r²SCAN+rVV10 had the right sign in 8, and was off by 0.39 eV (72%) on average. The references are all one laboratory's, from growth that may not have reached equilibrium, and no compound was checked. RPBE has no dispersion term, so can put a state that dispersion binds, as it does a large adsorbed molecule, far too high. The methods' agreement is therefore also counted without it. "], "members": [{"member": "Al", "r²SCAN+rVV10": -0.85, "HSE06-D3(BJ)": -0.82, "rev-vdW-DF2": -0.8, "RPBE": -0.78}, {"member": "As", "note": "The program warned of one of its states in HSE06-D3(BJ).", "r²SCAN+rVV10": 0.35, "HSE06-D3(BJ)": 0.39, "rev-vdW-DF2": 0.26, "RPBE": 0.25}, {"member": "B", "r²SCAN+rVV10": -0.04, "HSE06-D3(BJ)": -0.02, "rev-vdW-DF2": -0.08, "RPBE": -0.08}, {"member": "Bi", "note": "Other bonds changed too, so its value isn't this step's."}, {"member": "C", "r²SCAN+rVV10": 0.16, "HSE06-D3(BJ)": 0.11, "rev-vdW-DF2": 0.14, "RPBE": 0.14}, {"member": "Ga", "r²SCAN+rVV10": -0.21, "HSE06-D3(BJ)": -0.21, "rev-vdW-DF2": -0.21, "RPBE": -0.23}, {"member": "In", "r²SCAN+rVV10": -0.57, "HSE06-D3(BJ)": -0.53, "rev-vdW-DF2": -0.55, "RPBE": -0.59}, {"member": "N", "note": "Its own record lists a doubt. On a finer k-mesh, r²SCAN+rVV10 gives 0.78 eV.", "r²SCAN+rVV10": 0.73, "HSE06-D3(BJ)": 0.57}, {"member": "P", "note": "The program warned of one of its states in HSE06-D3(BJ).", "r²SCAN+rVV10": 0.21, "HSE06-D3(BJ)": 0.21, "rev-vdW-DF2": 0.16, "RPBE": 0.18}, {"member": "Pb", "r²SCAN+rVV10": -0.2, "HSE06-D3(BJ)": -0.1, "rev-vdW-DF2": -0.23, "RPBE": -0.25}, {"member": "S", "note": "Other bonds changed too, so its value isn't this step's."}, {"member": "Sb", "note": "The program warned of one of its states in HSE06-D3(BJ) and rev-vdW-DF2.", "r²SCAN+rVV10": -0.3, "HSE06-D3(BJ)": -0.26, "rev-vdW-DF2": -0.06, "RPBE": 0.16}, {"member": "Se", "note": "Other bonds changed too, so its value isn't this step's."}, {"member": "Si", "r²SCAN+rVV10": -0.36, "HSE06-D3(BJ)": -0.34, "rev-vdW-DF2": -0.33, "RPBE": -0.31}, {"member": "Sn", "r²SCAN+rVV10": -0.27, "HSE06-D3(BJ)": -0.22, "rev-vdW-DF2": -0.25, "RPBE": -0.26}, {"member": "Te", "note": "Its own record says why its value may be off, so it's left out here."}]}, {"quantity": "the segregation energy from a deep layer to the lowest site in the second outermost layer of the atoms that it replaces, with any cover left in place, in eV", "methods_and_checks": ["Plane-wave PAW DFT on slabs in the DFT code, with no zero-point terms. The structures were relaxed with r²SCAN+rVV10, and any other method is a single point on those. This sort of step missed our check against measurements. Against 6 measured segregation enthalpies on Si(001) and Ge(001), r²SCAN+rVV10 was off by 0.29 eV on average (53% of their mean size), and too low in 4. On the same structures the error was 0.30 eV (53%) in HSE06-D3(BJ), 0.26 eV (47%) in rev-vdW-DF2, 0.28 eV (51%) in RPBE. Of 9 differences over 0.3 eV between those cases, r²SCAN+rVV10 had the right sign in 8, and was off by 0.39 eV (72%) on average. The references are all one laboratory's, from growth that may not have reached equilibrium, and no compound was checked. RPBE has no dispersion term, so can put a state that dispersion binds, as it does a large adsorbed molecule, far too high. The methods' agreement is therefore also counted without it. "], "members": [{"member": "Al", "r²SCAN+rVV10": 0.1, "HSE06-D3(BJ)": 0.1, "rev-vdW-DF2": 0.1, "RPBE": 0.11}, {"member": "As", "note": "The program warned of one of its states in HSE06-D3(BJ).", "r²SCAN+rVV10": -0.22, "HSE06-D3(BJ)": -0.19, "rev-vdW-DF2": -0.27, "RPBE": -0.27}, {"member": "B", "r²SCAN+rVV10": -0.01, "HSE06-D3(BJ)": -0.01, "rev-vdW-DF2": -0.03, "RPBE": -0.06}, {"member": "Bi", "note": "Its own record lists a doubt.", "r²SCAN+rVV10": -0.38, "HSE06-D3(BJ)": -0.31, "rev-vdW-DF2": -0.34, "RPBE": -0.29}, {"member": "C", "r²SCAN+rVV10": -0.45, "HSE06-D3(BJ)": -0.47, "rev-vdW-DF2": -0.43, "RPBE": -0.42}, {"member": "Ga", "r²SCAN+rVV10": 0.11, "HSE06-D3(BJ)": 0.11, "rev-vdW-DF2": 0.09, "RPBE": 0.08}, {"member": "In", "r²SCAN+rVV10": -0.07, "HSE06-D3(BJ)": -0.06, "rev-vdW-DF2": -0.07, "RPBE": -0.05}, {"member": "N", "note": "Its own record lists a doubt. On a finer k-mesh, r²SCAN+rVV10 gives -0.72 eV.", "r²SCAN+rVV10": -0.77, "HSE06-D3(BJ)": -0.93, "rev-vdW-DF2": -0.52, "RPBE": -0.55}, {"member": "P", "note": "The program warned of one of its states in HSE06-D3(BJ).", "r²SCAN+rVV10": -0.25, "HSE06-D3(BJ)": -0.24, "rev-vdW-DF2": -0.29, "RPBE": -0.31}, {"member": "Pb", "r²SCAN+rVV10": -0.16, "HSE06-D3(BJ)": -0.11, "rev-vdW-DF2": -0.16, "RPBE": -0.12}, {"member": "S", "note": "Its own record lists a doubt.", "r²SCAN+rVV10": -0.56, "HSE06-D3(BJ)": -0.73, "rev-vdW-DF2": -0.46, "RPBE": -0.5}, {"member": "Sb", "note": "The program warned of one of its states in HSE06-D3(BJ).", "r²SCAN+rVV10": -0.2, "HSE06-D3(BJ)": -0.16, "rev-vdW-DF2": -0.2, "RPBE": -0.19}, {"member": "Se", "note": "Its own record lists a doubt.", "r²SCAN+rVV10": -0.43, "HSE06-D3(BJ)": -0.47, "rev-vdW-DF2": -0.39, "RPBE": -0.41}, {"member": "Si", "r²SCAN+rVV10": 0.03, "HSE06-D3(BJ)": 0.02, "rev-vdW-DF2": 0.03, "RPBE": 0.02}, {"member": "Sn", "r²SCAN+rVV10": -0.04, "HSE06-D3(BJ)": -0.02, "rev-vdW-DF2": -0.03, "RPBE": -0.01}, {"member": "Te", "note": "Its own record lists a doubt. The program warned of one of its states in HSE06-D3(BJ).", "r²SCAN+rVV10": -1.25, "HSE06-D3(BJ)": -1.38, "rev-vdW-DF2": -1.14, "RPBE": -0.95}], "agreement": {"margin": 0.03, "all methods but RPBE": {"on_each_member's_sign": {"agree": 13, "disagree": 0, "too_close_to_tell": 3}, "on_each_pair's_order": {"agree": 112, "disagree": 0, "too_close_to_tell": 8}}, "all methods": {"on_each_member's_sign": {"agree": 13, "disagree": 0, "too_close_to_tell": 3}, "on_each_pair's_order": {"agree": 108, "disagree": 0, "too_close_to_tell": 12}}, "HSE06-D3(BJ) against r²SCAN+rVV10": {"on_each_member's_sign": {"agree": 13, "disagree": 0, "too_close_to_tell": 3}, "on_each_pair's_order": {"agree": 113, "disagree": 0, "too_close_to_tell": 7}, "mean_difference": -0.0187, "mean_absolute_difference_as_percent_of_the_mean_size": 15.1, "mean_absolute_difference_in_changes_between_members_as_percent_of_their_mean_size": 19.8}, "rev-vdW-DF2 against r²SCAN+rVV10": {"on_each_member's_sign": {"agree": 13, "disagree": 0, "too_close_to_tell": 3}, "on_each_pair's_order": {"agree": 113, "disagree": 0, "too_close_to_tell": 7}, "mean_difference": 0.0275, "mean_absolute_difference_as_percent_of_the_mean_size": 13.9, "mean_absolute_difference_in_changes_between_members_as_percent_of_their_mean_size": 18.7}, "RPBE against r²SCAN+rVV10": {"on_each_member's_sign": {"agree": 13, "disagree": 0, "too_close_to_tell": 3}, "on_each_pair's_order": {"agree": 110, "disagree": 0, "too_close_to_tell": 10}, "mean_difference": 0.0394, "mean_absolute_difference_as_percent_of_the_mean_size": 20.5, "mean_absolute_difference_in_changes_between_members_as_percent_of_their_mean_size": 25.2}}}, {"quantity": "the segregation energy from a deep layer to a bare top site, whose covering atom goes to the gas as half a molecule, in eV", "methods_and_checks": ["Plane-wave PAW DFT on slabs in the DFT code, with no zero-point terms. The structures were relaxed with r²SCAN+rVV10, and any other method is a single point on those. This sort of step missed our check against measurements. Against 6 measured segregation enthalpies on Si(001) and Ge(001), r²SCAN+rVV10 was off by 0.29 eV on average (53% of their mean size), and too low in 4. On the same structures the error was 0.30 eV (53%) in HSE06-D3(BJ), 0.26 eV (47%) in rev-vdW-DF2, 0.28 eV (51%) in RPBE. Of 9 differences over 0.3 eV between those cases, r²SCAN+rVV10 had the right sign in 8, and was off by 0.39 eV (72%) on average. The references are all one laboratory's, from growth that may not have reached equilibrium, and no compound was checked. RPBE has no dispersion term, so can put a state that dispersion binds, as it does a large adsorbed molecule, far too high. The methods' agreement is therefore also counted without it. "], "members": [{"member": "Al", "r²SCAN+rVV10": 1.84, "HSE06-D3(BJ)": 1.6, "rev-vdW-DF2": 1.87, "RPBE": 1.69}, {"member": "As", "note": "The program warned of one of its states in HSE06-D3(BJ).", "r²SCAN+rVV10": 0.46, "HSE06-D3(BJ)": 0.37, "rev-vdW-DF2": 0.53, "RPBE": 0.2}, {"member": "B", "r²SCAN+rVV10": 2.27, "HSE06-D3(BJ)": 2.1, "rev-vdW-DF2": 2.33, "RPBE": 2.0}, {"member": "Bi", "note": "Its own record lists a doubt.", "r²SCAN+rVV10": -0.38, "HSE06-D3(BJ)": -0.43, "rev-vdW-DF2": -0.29, "RPBE": -0.58}, {"member": "Ga", "r²SCAN+rVV10": 1.8, "HSE06-D3(BJ)": 1.54, "rev-vdW-DF2": 1.8, "RPBE": 1.55}, {"member": "In", "r²SCAN+rVV10": 1.35, "HSE06-D3(BJ)": 1.12, "rev-vdW-DF2": 1.36, "RPBE": 1.13}, {"member": "N", "note": "Its own record lists a doubt. On a finer k-mesh, r²SCAN+rVV10 gives 0.24 eV.", "r²SCAN+rVV10": 0.2, "HSE06-D3(BJ)": 0.04, "rev-vdW-DF2": 0.33, "RPBE": -0.1}, {"member": "P", "note": "The program warned of one of its states in HSE06-D3(BJ).", "r²SCAN+rVV10": 0.66, "HSE06-D3(BJ)": 0.55, "rev-vdW-DF2": 0.75, "RPBE": 0.39}, {"member": "S", "note": "Its own record lists a doubt.", "r²SCAN+rVV10": 0.13, "HSE06-D3(BJ)": 0.05, "rev-vdW-DF2": 0.15, "RPBE": -0.19}, {"member": "Sb", "note": "The program warned of one of its states in HSE06-D3(BJ).", "r²SCAN+rVV10": 0.09, "HSE06-D3(BJ)": 0.04, "rev-vdW-DF2": 0.22, "RPBE": -0.06}, {"member": "Se", "note": "Its own record lists a doubt.", "r²SCAN+rVV10": 0.14, "HSE06-D3(BJ)": 0.11, "rev-vdW-DF2": 0.14, "RPBE": -0.18}, {"member": "Te", "note": "Its own record lists a doubt. The program warned of one of its states in HSE06-D3(BJ).", "r²SCAN+rVV10": -0.33, "HSE06-D3(BJ)": -0.33, "rev-vdW-DF2": -0.24, "RPBE": -0.52}], "agreement": {"margin": 0.03, "all methods but RPBE": {"on_each_member's_sign": {"agree": 12, "disagree": 0}, "on_each_pair's_order": {"agree": 60, "disagree": 3, "too_close_to_tell": 3}}, "all methods": {"on_each_member's_sign": {"agree": 8, "disagree": 4}, "on_each_pair's_order": {"agree": 60, "disagree": 4, "too_close_to_tell": 2}}, "HSE06-D3(BJ) against r²SCAN+rVV10": {"on_each_member's_sign": {"agree": 12, "disagree": 0}, "on_each_pair's_order": {"agree": 61, "disagree": 1, "too_close_to_tell": 4}, "mean_difference": -0.122, "mean_absolute_difference_as_percent_of_the_mean_size": 15.2, "mean_absolute_difference_in_changes_between_members_as_percent_of_their_mean_size": 10.0}, "rev-vdW-DF2 against r²SCAN+rVV10": {"on_each_member's_sign": {"agree": 12, "disagree": 0}, "on_each_pair's_order": {"agree": 63, "disagree": 2, "too_close_to_tell": 1}, "mean_difference": 0.06, "mean_absolute_difference_as_percent_of_the_mean_size": 7.5, "mean_absolute_difference_in_changes_between_members_as_percent_of_their_mean_size": 5.4}, "RPBE against r²SCAN+rVV10": {"on_each_member's_sign": {"agree": 8, "disagree": 4}, "on_each_pair's_order": {"agree": 62, "disagree": 3, "too_close_to_tell": 1}, "mean_difference": -0.242, "mean_absolute_difference_as_percent_of_the_mean_size": 30.1, "mean_absolute_difference_in_changes_between_members_as_percent_of_their_mean_size": 6.8}}}]}